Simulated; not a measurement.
{"formula": "CdC2O2N2H6I2", "space_group": "P-1", "property": "large polarons", "method": {"name": "r²SCAN+rVV10, by Fröhlich's model and Feynman's solution of it, from the band masses, the Born charges and the vibrations at Γ, with the response to a field in r²SCAN", "program": "dft", "known_error": "In our tests on six simple semiconductors and halides, the electrons' coupling lay within 20% of the value that follows from measurements in five (listed by Devreese, arXiv:cond-mat/0004497) and was half of it in CuCl (whose measured phonon we took from memory), and holes, edges of d or f bands and compounds of Pb, Bi or Po weren't tested."}, "notes": ["Spin–orbit coupling is left out. Where an edge is made of the levels of I, other than s levels, it can change that carrier's mass severalfold, and the other values change with the mass.", "Masses are in electron masses, at the polar phonons' energy from each band edge, and α is the Fröhlich coupling. The model leaves out short-range forces, which can trap a carrier whatever its α.", "Here k is in the reciprocal vectors of the cell that is given.", "The remaining notes are on the crystal's structure and ground state.", "The gap in r²SCAN+rVV10 is typically 20 to 30% too narrow, by our tests."], "values": {"electron_frohlich_coupling": 4.49, "electron_polaron_binding_meV": 132, "electron_polaron_mass_m_e": null, "hole_frohlich_coupling": 5.81, "hole_polaron_binding_meV": null, "hole_polaron_mass_m_e": null, "mean_longitudinal_polar_phonon_meV": 27}, "structure": {"cell": {"a": 4.169, "b": 7.424, "c": 8.236, "alpha": 115.99, "beta": 95.72, "gamma": 95.55}, "sites": [["Cd", "1a", 0, 0, 0], ["C", "2i", 0.1669, 0.8, 0.2707], ["O", "2i", 0.0273, 0.9349, 0.2556], ["N", "2i", 0.2216, 0.7854, 0.4244], ["H", "2i", 0.1427, 0.8819, 0.5408], ["H", "2i", 0.2556, 0.6856, 0.1536], ["H", "2i", 0.3272, 0.6688, 0.4252], ["I", "2i", 0.4227, 0.6902, 0.816]], "relaxed_in": "r²SCAN+rVV10", "starting_structure": "a calculated one from the Materials Project"}, "ground_state": {"method": "r²SCAN+rVV10", "program": "dft", "energy_above_hull_meV_per_atom": 87, "magnetic_order": "none"}, "notes_on_the_results": {"notes": ["ε∞ is 3.16 and ε₀ is 6.13, and 1/ε∞ − 1/ε₀, as a mean over directions, is 0.150. The longitudinal polar modes that screen most lie between 13 and 79 meV. One mean stands for them only roughly.", "Electrons, at a point near k = (0.52, −0.47, 0.24): the conductivity mass is 1.2, and α uses ⟨√m⟩² = 1.6. Summed over the polar modes, α is 4.49, and with a mean phonon of 28 meV the length √(ħ/2mω) is 9.4 Å. The polaron is bound by 132 meV, and its mass is 6.0. With the band's anisotropy, the coupling adds to the polaron's mass, to first order, as α = 6.30 would in a round band. By direction and band, the masses run from about 0.53 to 11 or more, so one mass stands for them only roughly. The polaron's mass counts as no value, since at so strong a coupling it rises steeply with any error in α, and the carrier may trap itself. Another valley at Γ, 0.08 eV further from the gap, is left out.", "Holes, at the zone-boundary point k = (0, 0.5, 0): the conductivity mass is 0.87, and α uses ⟨√m⟩² = 2.9. Summed over the polar modes, α is 5.81, and with a mean phonon of 28 meV the length √(ħ/2mω) is 6.8 Å. The polaron is bound by 183 meV, and its mass is 55. With the band's anisotropy, the coupling adds to the polaron's mass, to first order, as α = 12.43 would in a round band. By direction and band, the masses run from about 0.28 to 180 or more, so one mass stands for them only roughly. The polaron's binding and mass count as no value, since so strongly coupled a carrier may well trap itself and hop, which a large polaron's model doesn't describe. The conductivity mass and the polaron's mass are unsure, since they depend on how the band is interpolated and averaged between the calculated directions.", "Each band within 0.12 eV of an edge is calculated out to 0.4 Å⁻¹ from it, and interpolated smoothly between the calculated directions. The conductivity mass is from the carriers' mean squared speed in those bands, by Boltzmann's weights. Their kT is set to two fifths of the phonons' energy, so that a parabolic band's current would be carried at that energy.", "For the coupling and the range of masses, a band is taken as a parabola in each direction, which understates α and the polaron's mass where it flattens further out. Where it doesn't reach the phonons' energy, the parabola is fitted where it comes nearest to that, and is rough. In the coupling, a split-off band counts by its Boltzmann factor at 300 K, or is left out if it's over 0.04 eV away and flat in some direction. A polaron's mass is the conductivity mass times the factor that Feynman's whole solution gives for the ellipsoid that best fits its band."]}, "run_times": {"this_property": ["r²SCAN+rVV10 finite-difference Γ-point phonons with their ground state (15 atoms, 48 k-points): 4.3 min on 16 vCPUs (Intel Xeon).", "r²SCAN DFPT permittivity and Born charges with their ground state (15 atoms, 48 k-points, 108-point k-mesh for the density and further k-points of its own for the field's response): 70 s on 4 vCPUs (Intel Xeon 6975P-C).", "r²SCAN+rVV10 single point with band energies, 2 runs (15 atoms, 48 k-points): 7 s (bands at 189 k-points) and 21 s (bands at 393 k-points) on 16 vCPUs.", "r²SCAN+rVV10 single point with band energies, 3 runs (15 atoms, 48 k-points): from 9 s (bands at 7 k-points) to 11 s (bands at 1 k-point) on 4 vCPUs (Intel Xeon), summing to 30 s.", "r²SCAN+rVV10 single point with band energies (15 atoms, 48 k-points, bands at 190 k-points): 29 s on 4 vCPUs (Intel Xeon).", "Together these used 86 vCPU-minutes."]}}